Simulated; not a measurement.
{"material": "amorphous Sc₀.₇Ga₀.₃O₁.₅ on 4H-SiC", "family": "amorphous insulators on GaN and silicon carbide", "design": {"channel": "4H-SiC", "host": "Sc", "guest": "Ga", "share": 0.3, "nitrogen": 0}, "what": "one periodic stack of amorphous Sc₀.₇Ga₀.₃O₁.₅ and 4H-SiC(0001), with two interfaces", "formula": "Ga12Sc28C120H24O72Si120", "method": "Quenched from the melt with the learned potential PET-MAD, and partly relaxed in r²SCAN with the channel's inner planes held. The barriers use this stack's line-up, HSE06 edges for the channel, and dielectric-dependent PBE0 edges for the vibrating glass. The channel is two mirrored halves, whose backs are capped with hydrogen and face each other across a gap.", "check_against_measurements": {"summary": "Barriers for holes were compared with 18 photoemission values from three groups, mostly of simple oxides on GaN. A change of insulator within one group's values was 0.63 eV off, against 1.03 eV for predicting no change, but among the metal oxides alone it was hardly better than predicting no change. Barriers for electrons failed the same check (1.6 eV off, no better than no change), and oxynitrides, the interface's own dipole and the other properties are unchecked.", "properties": {"barrier for holes": {"bar": "missed, with an error in a change of 0.63 eV, where 0.5 was allowed and predicting no change gives 1.03", "least_change_taken_as_resolved": "0.65 eV"}}, "failed": {"barrier for electrons": "an error in a change of 1.63 eV, against a bar of 0.50 and 1.60 for predicting no change"}}, "known_limit": "Against 12 measured cases on GaN and SiC, ten of this method's conduction edges were within about 0.8 eV, as often high as low. MgO's was about 3 eV too low, and that of an oxide of Al and Ti 1.5 eV too high. So a change in the barrier for electrons between insulators was no better than predicting none.", "caveats": ["By our own rule, a cell is partly crystallised if its cations' strongest Bragg peak is over half a perfect crystal's. Glassy ones have 0.15 to 0.4 of it, and some lie between.", "The hybrid's gaps of these glasses can miss those of real films by about 2 eV either way. Silica's is 9.9 eV against a measured 8.9 (Afanas'ev and Stesmans, 2000), and MgO's barriers on GaN are 2.3 eV for holes and 0.1 for electrons, against a measured 1.2 and 2.8 (Supardan and colleagues, 2019)."], "quench_ps": 13.8, "partly_crystallised": false, "strongest_bragg_peak_of_the_cations": 0.303, "barriers_ev": {"electrons": 0.05, "holes": 2.529}, "r2scan_gap_at_one_k_point_ev": 2.684, "largest_force_left_ev_angstrom": 0.088, "structure_from_learned_potential": {"lattice_angstrom": [[9.228, 5.328, 0.0], [-9.228, 5.328, 0.0], [0.0, 0.0, 43.229]], "sites_fractional": [["Si", 0.9987, 0.5012, 0.6343], ["Si", 0.1665, 0.8341, 0.6343], ["Si", 0.9983, 0.9983, 0.6342], ["Si", 0.1638, 0.3325, 0.6343], ["Si", 0.3337, 0.6675, 0.6349], ["Si", 0.3334, 0.1679, 0.6344], ["Si", 0.4985, 0.4988, 0.6338], ["Si", 0.6644, 0.8334, 0.6341], ["Si", 0.4973, 0.9991, 0.6349], ["Si", 0.6644, 0.3334, 0.6349], ["Si", 0.8331, 0.6671, 0.6339], ["Si", 0.8325, 0.1674, 0.6339], ["C", 0.1675, 0.6674, 0.62], ["C", 0.3324, 0.0014, 0.6198], ["C", 0.1649, 0.1661, 0.6201], ["C", 0.3316, 0.4992, 0.6202], ["C", 0.499, 0.833, 0.6195], ["C", 0.4986, 0.3337, 0.6193], ["C", 0.665, 0.6664, 0.6199], ["C", 0.8321, 0.9995, 0.6199], ["C", 0.6655, 0.1666, 0.6202], ["C", 0.8318, 0.5003, 0.6198], ["C", 0.9991, 0.8334, 0.6194], ["C", 0.9992, 0.3337, 0.6194], ["Si", 0.167, 0.6669, 0.5762], ["Si", 0.3332, 0.0004, 0.5761], ["Si", 0.1663, 0.1664, 0.576], ["Si", 0.3329, 0.4998, 0.576], ["Si", 0.4997, 0.8333, 0.576], ["Si", 0.4997, 0.3333, 0.5758], ["Si", 0.6663, 0.6665, 0.5759], ["Si", 0.833, 0.9998, 0.5759], ["Si", 0.6664, 0.1667, 0.5762], ["Si", 0.8329, 0.4999, 0.576], ["Si", 0.9998, 0.8334, 0.5758], ["Si", 0.9999, 0.3334, 0.5758], ["C", 0.1667, 0.5, 0.5613], ["C", 0.3333, 0.8333, 0.5613], ["C", 0.1667, 1.0, 0.5613], ["C", 0.3333, 0.3333, 0.5613], ["C", 0.5, 0.6667, 0.5613], ["C", 0.5, 0.1667, 0.5613], ["C", 0.6667, 0.5, 0.5613], ["C", 0.8333, 0.8333, 0.5613], ["C", 0.6667, 1.0, 0.5613], ["C", 0.8333, 0.3333, 0.5613], ["C", 0.0, 0.6667, 0.5613], ["C", 0.0, 0.1667, 0.5613], ["Si", 0.1667, 0.5, 0.5174], ["Si", 0.3333, 0.8333, 0.5174], ["Si", 0.1667, 1.0, 0.5174], ["Si", 0.3333, 0.3333, 0.5174], ["Si", 0.5, 0.6667, 0.5174], ["Si", 0.5, 0.1667, 0.5174], ["Si", 0.6667, 0.5, 0.5174], ["Si", 0.8333, 0.8333, 0.5174], ["Si", 0.6667, 1.0, 0.5174], ["Si", 0.8333, 0.3333, 0.5174], ["Si", 0.0, 0.6667, 0.5174], ["Si", 0.0, 0.1667, 0.5174], ["C", 0.1667, 0.6667, 0.5029], ["C", 0.3333, 0.0, 0.5029], ["C", 0.1667, 0.1667, 0.5029], ["C", 0.3333, 0.5, 0.5029], ["C", 0.5, 0.8333, 0.5029], ["C", 0.5, 0.3333, 0.5029], ["C", 0.6667, 0.6667, 0.5029], ["C", 0.8333, 0.0, 0.5029], ["C", 0.6667, 0.1667, 0.5029], ["C", 0.8333, 0.5, 0.5029], ["C", 0.0, 0.8333, 0.5029], ["C", 0.0, 0.3333, 0.5029], ["Si", 0.1667, 0.6667, 0.4592], ["Si", 0.3333, 0.0, 0.4592], ["Si", 0.1667, 0.1667, 0.4592], ["Si", 0.3333, 0.5, 0.4592], ["Si", 0.5, 0.8333, 0.4592], ["Si", 0.5, 0.3333, 0.4592], ["Si", 0.6667, 0.6667, 0.4592], ["Si", 0.8333, 0.0, 0.4592], ["Si", 0.6667, 0.1667, 0.4592], ["Si", 0.8333, 0.5, 0.4592], ["Si", 0.0, 0.8333, 0.4592], ["Si", 0.0, 0.3333, 0.4592], ["C", 1.0, 0.5, 0.4448], ["C", 0.1667, 0.8333, 0.4448], ["C", 0.0, 0.0, 0.4448], ["C", 0.1667, 0.3333, 0.4448], ["C", 0.3333, 0.6667, 0.4448], ["C", 0.3333, 0.1667, 0.4448], ["C", 0.5, 0.5, 0.4448], ["C", 0.6667, 0.8333, 0.4448], ["C", 0.5, 1.0, 0.4448], ["C", 0.6667, 0.3333, 0.4448], ["C", 0.8333, 0.6667, 0.4448], ["C", 0.8333, 0.1667, 0.4448], ["Si", 1.0, 0.5, 0.401], ["Si", 0.1667, 0.8333, 0.401], ["Si", 0.0, 0.0, 0.401], ["Si", 0.1667, 0.3333, 0.401], ["Si", 0.3333, 0.6667, 0.401], ["Si", 0.3333, 0.1667, 0.401], ["Si", 0.5, 0.5, 0.401], ["Si", 0.6667, 0.8333, 0.401], ["Si", 0.5, 1.0, 0.401], ["Si", 0.6667, 0.3333, 0.401], ["Si", 0.8333, 0.6667, 0.401], ["Si", 0.8333, 0.1667, 0.401], ["C", 0.1667, 0.6667, 0.3864], ["C", 0.3333, 0.0, 0.3864], ["C", 0.1667, 0.1667, 0.3864], ["C", 0.3333, 0.5, 0.3864], ["C", 0.5, 0.8333, 0.3864], ["C", 0.5, 0.3333, 0.3864], ["C", 0.6667, 0.6667, 0.3864], ["C", 0.8333, 0.0, 0.3864], ["C", 0.6667, 0.1667, 0.3864], ["C", 0.8333, 0.5, 0.3864], ["C", 0.0, 0.8333, 0.3864], ["C", 0.0, 0.3333, 0.3864], ["H", 0.1667, 0.6667, 0.3616], ["H", 0.3333, 0.0, 0.3616], ["H", 0.1667, 0.1667, 0.3616], ["H", 0.3333, 0.5, 0.3616], ["H", 0.5, 0.8333, 0.3616], ["H", 0.5, 0.3333, 0.3616], ["H", 0.6667, 0.6667, 0.3616], ["H", 0.8333, 0.0, 0.3616], ["H", 0.6667, 0.1667, 0.3616], ["H", 0.8333, 0.5, 0.3616], ["H", 0.0, 0.8333, 0.3616], ["H", 0.0, 0.3333, 0.3616], ["Si", 0.001, 0.5035, 0.9989], ["Si", 0.1693, 0.8373, 0.9995], ["Si", 0.9977, 0.0012, 0.9988], ["Si", 0.1638, 0.3359, 0.9999], ["Si", 0.334, 0.6701, 0.9991], ["Si", 0.3347, 0.168, 0.0013], ["Si", 0.5045, 0.5062, 0.0014], ["Si", 0.667, 0.8369, 0.9986], ["Si", 0.5007, 0.0034, 0.9992], ["Si", 0.6669, 0.3364, 0.0001], ["Si", 0.833, 0.669, 0.9993], ["Si", 0.8343, 0.1705, 0.9989], ["C", 0.1674, 0.67, 0.014], ["C", 0.335, 0.0021, 0.0147], ["C", 0.1656, 0.1681, 0.0137], ["C", 0.3332, 0.5016, 0.0141], ["C", 0.5016, 0.837, 0.0139], ["C", 0.5001, 0.3364, 0.0151], ["C", 0.6692, 0.6725, 0.0145], ["C", 0.8329, 0.0029, 0.0136], ["C", 0.6675, 0.1684, 0.0141], ["C", 0.8341, 0.5035, 0.014], ["C", 0.0009, 0.8358, 0.0137], ["C", 0.999, 0.3354, 0.0143], ["Si", 0.1667, 0.6673, 0.0578], ["Si", 0.3337, 1.0, 0.0583], ["Si", 0.1661, 0.1668, 0.0579], ["Si", 0.333, 0.5002, 0.058], ["Si", 0.5005, 0.8342, 0.0578], ["Si", 0.5001, 0.3339, 0.0585], ["Si", 0.6674, 0.6681, 0.0582], ["Si", 0.833, 0.0004, 0.0577], ["Si", 0.6669, 0.1666, 0.0579], ["Si", 0.8337, 0.5009, 0.0578], ["Si", 0.0, 0.8335, 0.0577], ["Si", 0.9996, 0.3335, 0.058], ["C", 0.1667, 0.5, 0.0727], ["C", 0.3333, 0.8333, 0.0727], ["C", 0.1667, 1.0, 0.0727], ["C", 0.3333, 0.3333, 0.0727], ["C", 0.5, 0.6667, 0.0727], ["C", 0.5, 0.1667, 0.0727], ["C", 0.6667, 0.5, 0.0727], ["C", 0.8333, 0.8333, 0.0727], ["C", 0.6667, 1.0, 0.0727], ["C", 0.8333, 0.3333, 0.0727], ["C", 0.0, 0.6667, 0.0727], ["C", 0.0, 0.1667, 0.0727], ["Si", 0.1667, 0.5, 0.1165], ["Si", 0.3333, 0.8333, 0.1165], ["Si", 0.1667, 1.0, 0.1165], ["Si", 0.3333, 0.3333, 0.1165], ["Si", 0.5, 0.6667, 0.1165], ["Si", 0.5, 0.1667, 0.1165], ["Si", 0.6667, 0.5, 0.1165], ["Si", 0.8333, 0.8333, 0.1165], ["Si", 0.6667, 1.0, 0.1165], ["Si", 0.8333, 0.3333, 0.1165], ["Si", 0.0, 0.6667, 0.1165], ["Si", 0.0, 0.1667, 0.1165], ["C", 0.1667, 0.6667, 0.1311], ["C", 0.3333, 0.0, 0.1311], ["C", 0.1667, 0.1667, 0.1311], ["C", 0.3333, 0.5, 0.1311], ["C", 0.5, 0.8333, 0.1311], ["C", 0.5, 0.3333, 0.1311], ["C", 0.6667, 0.6667, 0.1311], ["C", 0.8333, 0.0, 0.1311], ["C", 0.6667, 0.1667, 0.1311], ["C", 0.8333, 0.5, 0.1311], ["C", 0.0, 0.8333, 0.1311], ["C", 0.0, 0.3333, 0.1311], ["Si", 0.1667, 0.6667, 0.1747], ["Si", 0.3333, 0.0, 0.1747], ["Si", 0.1667, 0.1667, 0.1747], ["Si", 0.3333, 0.5, 0.1747], ["Si", 0.5, 0.8333, 0.1747], ["Si", 0.5, 0.3333, 0.1747], ["Si", 0.6667, 0.6667, 0.1747], ["Si", 0.8333, 0.0, 0.1747], ["Si", 0.6667, 0.1667, 0.1747], ["Si", 0.8333, 0.5, 0.1747], ["Si", 0.0, 0.8333, 0.1747], ["Si", 0.0, 0.3333, 0.1747], ["C", 1.0, 0.5, 0.1892], ["C", 0.1667, 0.8333, 0.1892], ["C", 0.0, 0.0, 0.1892], ["C", 0.1667, 0.3333, 0.1892], ["C", 0.3333, 0.6667, 0.1892], ["C", 0.3333, 0.1667, 0.1892], ["C", 0.5, 0.5, 0.1892], ["C", 0.6667, 0.8333, 0.1892], ["C", 0.5, 1.0, 0.1892], ["C", 0.6667, 0.3333, 0.1892], ["C", 0.8333, 0.6667, 0.1892], ["C", 0.8333, 0.1667, 0.1892], ["Si", 1.0, 0.5, 0.233], ["Si", 0.1667, 0.8333, 0.233], ["Si", 0.0, 0.0, 0.233], ["Si", 0.1667, 0.3333, 0.233], ["Si", 0.3333, 0.6667, 0.233], ["Si", 0.3333, 0.1667, 0.233], ["Si", 0.5, 0.5, 0.233], ["Si", 0.6667, 0.8333, 0.233], ["Si", 0.5, 1.0, 0.233], ["Si", 0.6667, 0.3333, 0.233], ["Si", 0.8333, 0.6667, 0.233], ["Si", 0.8333, 0.1667, 0.233], ["C", 0.1667, 0.6667, 0.2476], ["C", 0.3333, 0.0, 0.2476], ["C", 0.1667, 0.1667, 0.2476], ["C", 0.3333, 0.5, 0.2476], ["C", 0.5, 0.8333, 0.2476], ["C", 0.5, 0.3333, 0.2476], ["C", 0.6667, 0.6667, 0.2476], ["C", 0.8333, 0.0, 0.2476], ["C", 0.6667, 0.1667, 0.2476], ["C", 0.8333, 0.5, 0.2476], ["C", 0.0, 0.8333, 0.2476], ["C", 0.0, 0.3333, 0.2476], ["H", 0.1667, 0.6667, 0.2723], ["H", 0.3333, 0.0, 0.2723], ["H", 0.1667, 0.1667, 0.2723], ["H", 0.3333, 0.5, 0.2723], ["H", 0.5, 0.8333, 0.2723], ["H", 0.5, 0.3333, 0.2723], ["H", 0.6667, 0.6667, 0.2723], ["H", 0.8333, 0.0, 0.2723], ["H", 0.6667, 0.1667, 0.2723], ["H", 0.8333, 0.5, 0.2723], ["H", 0.0, 0.8333, 0.2723], ["H", 0.0, 0.3333, 0.2723], ["Sc", 0.8355, 0.0104, 0.9293], ["Sc", 0.3326, 0.3537, 0.8189], ["O", 0.6526, 0.3313, 0.6721], ["O", 0.9983, 0.9976, 0.673], ["Sc", 0.0026, 0.8298, 0.9355], ["O", 0.4992, 0.4989, 0.6728], ["O", 0.5043, 0.1956, 0.7306], ["O", 0.1106, 0.8257, 0.8492], ["Sc", 0.3328, 0.0166, 0.9304], ["Sc", 0.0103, 0.7985, 0.7012], ["Sc", 0.0918, 0.4458, 0.8297], ["O", 0.1811, 0.5351, 0.9001], ["Sc", 0.5384, 0.029, 0.8735], ["Ga", 0.6588, 0.3079, 0.8078], ["Sc", 0.1599, 0.15, 0.7015], ["O", 0.9833, 0.9933, 0.9607], ["O", 0.6966, 0.015, 0.8452], ["O", 0.9739, 0.1661, 0.8967], ["Sc", 0.4439, 0.8436, 0.7043], ["O", 0.6632, 0.1652, 0.7851], ["O", 0.435, 0.5461, 0.7949], ["O", 0.6668, 0.8389, 0.9598], ["O", 0.8178, 0.6684, 0.8427], ["O", 0.3597, 0.8692, 0.9016], ["Ga", 0.5325, 0.6978, 0.7686], ["O", 0.9831, 0.6902, 0.8993], ["O", 0.6579, 0.0128, 0.9102], ["O", 0.9971, 0.0063, 0.8518], ["O", 0.5087, 0.67, 0.9072], ["O", 0.4967, 0.0071, 0.9605], ["O", 0.3247, 0.1859, 0.8493], ["O", 0.0462, 0.867, 0.7903], ["Sc", 0.1727, 0.7054, 0.8795], ["O", 0.9935, 0.4942, 0.6715], ["O", 0.1634, 0.3365, 0.9611], ["O", 0.4978, 0.4838, 0.8502], ["O", 0.4856, 0.9845, 0.672], ["O", 0.5101, 0.3438, 0.7959], ["O", 0.9415, 0.2394, 0.8227], ["Sc", 0.902, 0.8939, 0.766], ["O", 0.3418, 0.3232, 0.7215], ["Sc", 0.0206, 0.2433, 0.7731], ["Ga", 0.9411, 0.8208, 0.8697], ["Ga", 0.3607, 0.7925, 0.8151], ["O", 0.8338, 0.8341, 0.7221], ["O", 0.8371, 0.1731, 0.96], ["O", 0.9923, 0.5408, 0.8481], ["Sc", 0.9821, 0.6752, 0.8146], ["O", 0.5136, 0.5111, 0.9631], ["O", 0.1912, 0.7339, 0.792], ["Sc", 0.342, 0.3439, 0.9446], ["Sc", 0.6641, 0.6404, 0.9274], ["O", 0.1759, 0.8553, 0.9613], ["O", 0.9932, 0.1685, 0.7253], ["Sc", 0.3558, 0.535, 0.8775], ["O", 0.4948, 0.6751, 0.7266], ["O", 0.3322, 0.0466, 0.7819], ["O", 0.3421, 0.3407, 0.9003], ["Sc", 0.2393, 0.003, 0.8241], ["Sc", 0.8122, 0.0032, 0.7015], ["Ga", 0.1435, 0.6076, 0.7533], ["Sc", 0.3256, 0.497, 0.7021], ["O", 0.8403, 0.8347, 0.9067], ["O", 0.657, 0.4951, 0.7253], ["O", 0.3352, 0.1812, 0.6725], ["O", 0.7931, 0.4963, 0.7906], ["O", 0.6424, 0.9969, 0.7257], ["O", 0.8337, 0.6766, 0.6722], ["Sc", 0.0325, 0.3908, 0.9287], ["O", 0.8267, 0.3331, 0.7341], ["O", 0.1992, 0.3566, 0.851], ["O", 0.1578, 0.8314, 0.6717], ["O", 0.1617, 0.3314, 0.6733], ["O", 0.6665, 0.8334, 0.6727], ["O", 0.3374, 0.17, 0.9628], ["Sc", 0.978, 0.3476, 0.7001], ["O", 0.5212, 0.8461, 0.7902], ["O", 0.345, 0.6656, 0.6731], ["O", 0.1305, 0.9788, 0.7309], ["Ga", 0.8058, 0.4918, 0.7457], ["O", 0.6616, 0.3311, 0.963], ["Sc", 0.3739, 0.2289, 0.7606], ["O", 0.7143, 0.7301, 0.7815], ["Ga", 0.895, 0.1105, 0.855], ["O", 0.4037, 0.9597, 0.8366], ["O", 0.1965, 0.2296, 0.7838], ["O", 0.8467, 0.3482, 0.9066], ["Ga", 0.6507, 0.1614, 0.7402], ["O", 0.281, 0.7978, 0.7357], ["Ga", 0.2004, 0.8891, 0.7598], ["Sc", 0.6685, 0.662, 0.7005], ["O", 0.0808, 0.455, 0.7834], ["O", 0.6524, 0.4815, 0.901], ["Ga", 0.6915, 0.0194, 0.8021], ["O", 0.8291, 0.677, 0.9612], ["O", 0.1616, 0.0066, 0.9084], ["O", 0.6557, 0.3161, 0.8502], ["O", 0.8467, 0.0358, 0.78], ["Ga", 0.51, 0.3188, 0.6978], ["Sc", 0.6388, 0.5684, 0.8131], ["Sc", 0.6813, 0.2074, 0.9332], ["O", 0.2964, 0.653, 0.8458], ["Ga", 0.5038, 0.3307, 0.8757], ["O", 0.9907, 0.6498, 0.7393], ["Sc", 0.4828, 0.8156, 0.9324], ["Sc", 0.1621, 0.1618, 0.8806], ["O", 0.1595, 0.4834, 0.7255], ["Sc", 0.8254, 0.4876, 0.8801], ["O", 0.842, 0.1675, 0.6721], ["O", 0.0069, 0.4995, 0.9618], ["O", 0.5043, 0.1687, 0.9018], ["O", 0.3428, 0.6786, 0.9621]]}, "structure_after_r2scan": {"lattice_angstrom": [[9.228, 5.328, 0.0], [-9.228, 5.328, 0.0], [0.0, 0.0, 43.229]], "sites_fractional": [["Si", 0.9993, 0.4994, 0.6345], ["Si", 0.1671, 0.8326, 0.634], ["Si", 0.999, 0.9969, 0.6339], ["Si", 0.1646, 0.3305, 0.6342], ["Si", 0.3343, 0.6654, 0.6348], ["Si", 0.3346, 0.166, 0.6341], ["Si", 0.4996, 0.497, 0.6338], ["Si", 0.6649, 0.8313, 0.6342], ["Si", 0.4978, 0.997, 0.6349], ["Si", 0.665, 0.3315, 0.6346], ["Si", 0.834, 0.6653, 0.6337], ["Si", 0.8329, 0.1655, 0.634], ["C", 0.1678, 0.6657, 0.6201], ["C", 0.3333, 0.9997, 0.6197], ["C", 0.1659, 0.1647, 0.6201], ["C", 0.3324, 0.4975, 0.6203], ["C", 0.4995, 0.8313, 0.6197], ["C", 0.4996, 0.3323, 0.6192], ["C", 0.666, 0.665, 0.62], ["C", 0.8324, 0.9979, 0.62], ["C", 0.6659, 0.1649, 0.6203], ["C", 0.8326, 0.4986, 0.6198], ["C", 0.9997, 0.832, 0.6193], ["C", 0.9997, 0.3321, 0.6197], ["Si", 0.1671, 0.6665, 0.5762], ["Si", 0.3334, 1.0, 0.576], ["Si", 0.1664, 0.1662, 0.576], ["Si", 0.333, 0.4994, 0.576], ["Si", 0.4998, 0.8329, 0.576], ["Si", 0.5, 0.3331, 0.5758], ["Si", 0.6664, 0.6662, 0.5759], ["Si", 0.833, 0.9994, 0.5759], ["Si", 0.6665, 0.1663, 0.5762], ["Si", 0.8331, 0.4996, 0.576], ["Si", 1.0, 0.833, 0.5757], ["Si", 0.9999, 0.3331, 0.5759], ["C", 0.1667, 0.5, 0.5613], ["C", 0.3333, 0.8333, 0.5613], ["C", 0.1667, 1.0, 0.5613], ["C", 0.3333, 0.3333, 0.5613], ["C", 0.5, 0.6667, 0.5613], ["C", 0.5, 0.1667, 0.5613], ["C", 0.6667, 0.5, 0.5613], ["C", 0.8333, 0.8333, 0.5613], ["C", 0.6667, 1.0, 0.5613], ["C", 0.8333, 0.3333, 0.5613], ["C", 0.0, 0.6667, 0.5613], ["C", 0.0, 0.1667, 0.5613], ["Si", 0.1667, 0.5, 0.5174], ["Si", 0.3333, 0.8333, 0.5174], ["Si", 0.1667, 1.0, 0.5174], ["Si", 0.3333, 0.3333, 0.5174], ["Si", 0.5, 0.6667, 0.5174], ["Si", 0.5, 0.1667, 0.5174], ["Si", 0.6667, 0.5, 0.5174], ["Si", 0.8333, 0.8333, 0.5174], ["Si", 0.6667, 1.0, 0.5174], ["Si", 0.8333, 0.3333, 0.5174], ["Si", 0.0, 0.6667, 0.5174], ["Si", 0.0, 0.1667, 0.5174], ["C", 0.1667, 0.6667, 0.5029], ["C", 0.3333, 0.0, 0.5029], ["C", 0.1667, 0.1667, 0.5029], ["C", 0.3333, 0.5, 0.5029], ["C", 0.5, 0.8333, 0.5029], ["C", 0.5, 0.3333, 0.5029], ["C", 0.6667, 0.6667, 0.5029], ["C", 0.8333, 0.0, 0.5029], ["C", 0.6667, 0.1667, 0.5029], ["C", 0.8333, 0.5, 0.5029], ["C", 0.0, 0.8333, 0.5029], ["C", 0.0, 0.3333, 0.5029], ["Si", 0.1667, 0.6667, 0.4592], ["Si", 0.3333, 0.0, 0.4592], ["Si", 0.1667, 0.1667, 0.4592], ["Si", 0.3333, 0.5, 0.4592], ["Si", 0.5, 0.8333, 0.4592], ["Si", 0.5, 0.3333, 0.4592], ["Si", 0.6667, 0.6667, 0.4592], ["Si", 0.8333, 0.0, 0.4592], ["Si", 0.6667, 0.1667, 0.4592], ["Si", 0.8333, 0.5, 0.4592], ["Si", 0.0, 0.8333, 0.4592], ["Si", 0.0, 0.3333, 0.4592], ["C", 1.0, 0.5, 0.4448], ["C", 0.1667, 0.8333, 0.4448], ["C", 0.0, 0.0, 0.4448], ["C", 0.1667, 0.3333, 0.4448], ["C", 0.3333, 0.6667, 0.4448], ["C", 0.3333, 0.1667, 0.4448], ["C", 0.5, 0.5, 0.4448], ["C", 0.6667, 0.8333, 0.4448], ["C", 0.5, 1.0, 0.4448], ["C", 0.6667, 0.3333, 0.4448], ["C", 0.8333, 0.6667, 0.4448], ["C", 0.8333, 0.1667, 0.4448], ["Si", 1.0, 0.5, 0.401], ["Si", 0.1667, 0.8333, 0.401], ["Si", 0.0, 0.0, 0.401], ["Si", 0.1667, 0.3333, 0.401], ["Si", 0.3333, 0.6667, 0.401], ["Si", 0.3333, 0.1667, 0.401], ["Si", 0.5, 0.5, 0.401], ["Si", 0.6667, 0.8333, 0.401], ["Si", 0.5, 1.0, 0.401], ["Si", 0.6667, 0.3333, 0.401], ["Si", 0.8333, 0.6667, 0.401], ["Si", 0.8333, 0.1667, 0.401], ["C", 0.1667, 0.6667, 0.3864], ["C", 0.3333, 0.0, 0.3864], ["C", 0.1667, 0.1667, 0.3864], ["C", 0.3333, 0.5, 0.3864], ["C", 0.5, 0.8333, 0.3864], ["C", 0.5, 0.3333, 0.3864], ["C", 0.6667, 0.6667, 0.3864], ["C", 0.8333, 0.0, 0.3864], ["C", 0.6667, 0.1667, 0.3864], ["C", 0.8333, 0.5, 0.3864], ["C", 0.0, 0.8333, 0.3864], ["C", 0.0, 0.3333, 0.3864], ["H", 0.1667, 0.6667, 0.3616], ["H", 0.3333, 0.0, 0.3616], ["H", 0.1667, 0.1667, 0.3616], ["H", 0.3333, 0.5, 0.3616], ["H", 0.5, 0.8333, 0.3616], ["H", 0.5, 0.3333, 0.3616], ["H", 0.6667, 0.6667, 0.3616], ["H", 0.8333, 0.0, 0.3616], ["H", 0.6667, 0.1667, 0.3616], ["H", 0.8333, 0.5, 0.3616], ["H", 0.0, 0.8333, 0.3616], ["H", 0.0, 0.3333, 0.3616], ["Si", 0.0005, 0.5018, 0.999], ["Si", 0.1684, 0.8351, 0.9997], ["Si", 0.9973, 0.9992, 0.9988], ["Si", 0.1635, 0.3343, 0.0001], ["Si", 0.3331, 0.6681, 0.9994], ["Si", 0.3341, 0.1659, 0.0012], ["Si", 0.5037, 0.5041, 0.0014], ["Si", 0.6664, 0.8345, 0.9988], ["Si", 0.5001, 0.0014, 0.9993], ["Si", 0.6663, 0.3347, 1.0], ["Si", 0.8322, 0.6666, 0.9995], ["Si", 0.8341, 0.1687, 0.999], ["C", 0.1668, 0.6682, 0.014], ["C", 0.3344, 0.0005, 0.0146], ["C", 0.1653, 0.1665, 0.0136], ["C", 0.3329, 0.5003, 0.0141], ["C", 0.501, 0.8352, 0.0138], ["C", 0.4997, 0.3346, 0.015], ["C", 0.6683, 0.6703, 0.0145], ["C", 0.8326, 0.0012, 0.0135], ["C", 0.6672, 0.167, 0.0139], ["C", 0.8335, 0.5016, 0.014], ["C", 0.0002, 0.8341, 0.0137], ["C", 0.9988, 0.3341, 0.0142], ["Si", 0.1664, 0.6669, 0.0578], ["Si", 0.3336, 0.9997, 0.0583], ["Si", 0.166, 0.1663, 0.0579], ["Si", 0.3329, 0.4998, 0.058], ["Si", 0.5005, 0.8339, 0.0578], ["Si", 0.4999, 0.3334, 0.0584], ["Si", 0.667, 0.6675, 0.0582], ["Si", 0.8329, 0.0001, 0.0577], ["Si", 0.6669, 0.1663, 0.0579], ["Si", 0.8335, 0.5004, 0.0578], ["Si", 0.9999, 0.8332, 0.0578], ["Si", 0.9995, 0.3332, 0.058], ["C", 0.1667, 0.5, 0.0727], ["C", 0.3333, 0.8333, 0.0727], ["C", 0.1667, 1.0, 0.0727], ["C", 0.3333, 0.3333, 0.0727], ["C", 0.5, 0.6667, 0.0727], ["C", 0.5, 0.1667, 0.0727], ["C", 0.6667, 0.5, 0.0727], ["C", 0.8333, 0.8333, 0.0727], ["C", 0.6667, 1.0, 0.0727], ["C", 0.8333, 0.3333, 0.0727], ["C", 0.0, 0.6667, 0.0727], ["C", 0.0, 0.1667, 0.0727], ["Si", 0.1667, 0.5, 0.1165], ["Si", 0.3333, 0.8333, 0.1165], ["Si", 0.1667, 1.0, 0.1165], ["Si", 0.3333, 0.3333, 0.1165], ["Si", 0.5, 0.6667, 0.1165], ["Si", 0.5, 0.1667, 0.1165], ["Si", 0.6667, 0.5, 0.1165], ["Si", 0.8333, 0.8333, 0.1165], ["Si", 0.6667, 1.0, 0.1165], ["Si", 0.8333, 0.3333, 0.1165], ["Si", 0.0, 0.6667, 0.1165], ["Si", 0.0, 0.1667, 0.1165], ["C", 0.1667, 0.6667, 0.1311], ["C", 0.3333, 0.0, 0.1311], ["C", 0.1667, 0.1667, 0.1311], ["C", 0.3333, 0.5, 0.1311], ["C", 0.5, 0.8333, 0.1311], ["C", 0.5, 0.3333, 0.1311], ["C", 0.6667, 0.6667, 0.1311], ["C", 0.8333, 0.0, 0.1311], ["C", 0.6667, 0.1667, 0.1311], ["C", 0.8333, 0.5, 0.1311], ["C", 0.0, 0.8333, 0.1311], ["C", 0.0, 0.3333, 0.1311], ["Si", 0.1667, 0.6667, 0.1747], ["Si", 0.3333, 0.0, 0.1747], ["Si", 0.1667, 0.1667, 0.1747], ["Si", 0.3333, 0.5, 0.1747], ["Si", 0.5, 0.8333, 0.1747], ["Si", 0.5, 0.3333, 0.1747], ["Si", 0.6667, 0.6667, 0.1747], ["Si", 0.8333, 0.0, 0.1747], ["Si", 0.6667, 0.1667, 0.1747], ["Si", 0.8333, 0.5, 0.1747], ["Si", 0.0, 0.8333, 0.1747], ["Si", 0.0, 0.3333, 0.1747], ["C", 1.0, 0.5, 0.1892], ["C", 0.1667, 0.8333, 0.1892], ["C", 0.0, 0.0, 0.1892], ["C", 0.1667, 0.3333, 0.1892], ["C", 0.3333, 0.6667, 0.1892], ["C", 0.3333, 0.1667, 0.1892], ["C", 0.5, 0.5, 0.1892], ["C", 0.6667, 0.8333, 0.1892], ["C", 0.5, 1.0, 0.1892], ["C", 0.6667, 0.3333, 0.1892], ["C", 0.8333, 0.6667, 0.1892], ["C", 0.8333, 0.1667, 0.1892], ["Si", 1.0, 0.5, 0.233], ["Si", 0.1667, 0.8333, 0.233], ["Si", 0.0, 0.0, 0.233], ["Si", 0.1667, 0.3333, 0.233], ["Si", 0.3333, 0.6667, 0.233], ["Si", 0.3333, 0.1667, 0.233], ["Si", 0.5, 0.5, 0.233], ["Si", 0.6667, 0.8333, 0.233], ["Si", 0.5, 1.0, 0.233], ["Si", 0.6667, 0.3333, 0.233], ["Si", 0.8333, 0.6667, 0.233], ["Si", 0.8333, 0.1667, 0.233], ["C", 0.1667, 0.6667, 0.2476], ["C", 0.3333, 0.0, 0.2476], ["C", 0.1667, 0.1667, 0.2476], ["C", 0.3333, 0.5, 0.2476], ["C", 0.5, 0.8333, 0.2476], ["C", 0.5, 0.3333, 0.2476], ["C", 0.6667, 0.6667, 0.2476], ["C", 0.8333, 0.0, 0.2476], ["C", 0.6667, 0.1667, 0.2476], ["C", 0.8333, 0.5, 0.2476], ["C", 0.0, 0.8333, 0.2476], ["C", 0.0, 0.3333, 0.2476], ["H", 0.1667, 0.6667, 0.2723], ["H", 0.3333, 0.0, 0.2723], ["H", 0.1667, 0.1667, 0.2723], ["H", 0.3333, 0.5, 0.2723], ["H", 0.5, 0.8333, 0.2723], ["H", 0.5, 0.3333, 0.2723], ["H", 0.6667, 0.6667, 0.2723], ["H", 0.8333, 0.0, 0.2723], ["H", 0.6667, 0.1667, 0.2723], ["H", 0.8333, 0.5, 0.2723], ["H", 0.0, 0.8333, 0.2723], ["H", 0.0, 0.3333, 0.2723], ["Sc", 0.8349, 0.0051, 0.9298], ["Sc", 0.3345, 0.346, 0.8188], ["O", 0.6551, 0.3299, 0.6719], ["O", 0.9993, 0.9965, 0.6726], ["Sc", 0.0017, 0.8244, 0.9358], ["O", 0.5012, 0.4959, 0.6728], ["O", 0.5066, 0.1891, 0.7303], ["O", 0.1113, 0.8185, 0.8491], ["Sc", 0.3317, 0.0106, 0.9309], ["Sc", 0.0122, 0.7873, 0.7013], ["Sc", 0.0923, 0.4368, 0.8302], ["O", 0.1785, 0.5247, 0.8999], ["Sc", 0.5374, 0.0214, 0.8739], ["Ga", 0.6602, 0.2994, 0.8082], ["Sc", 0.1619, 0.1437, 0.701], ["O", 0.983, 0.9894, 0.9607], ["O", 0.6969, 0.0068, 0.8455], ["O", 0.973, 0.1586, 0.8968], ["Sc", 0.4488, 0.8394, 0.7038], ["O", 0.6635, 0.1562, 0.7853], ["O", 0.4393, 0.5403, 0.7954], ["O", 0.6663, 0.8352, 0.9599], ["O", 0.8196, 0.6597, 0.8428], ["O", 0.3587, 0.8625, 0.9019], ["Ga", 0.5372, 0.6909, 0.7687], ["O", 0.9828, 0.6848, 0.8992], ["O", 0.6568, 0.0062, 0.9105], ["O", 0.9954, 0.9976, 0.8519], ["O", 0.5073, 0.6625, 0.9077], ["O", 0.4963, 0.0033, 0.9606], ["O", 0.3251, 0.1773, 0.8493], ["O", 0.0498, 0.8582, 0.7898], ["Sc", 0.1727, 0.6972, 0.8797], ["O", 0.9959, 0.4929, 0.6719], ["O", 0.1626, 0.3333, 0.9612], ["O", 0.4988, 0.4752, 0.8504], ["O", 0.4877, 0.9818, 0.6721], ["O", 0.5124, 0.3358, 0.796], ["O", 0.9416, 0.2308, 0.823], ["Sc", 0.9063, 0.8876, 0.7657], ["O", 0.3449, 0.3178, 0.7213], ["Sc", 0.0242, 0.2378, 0.7727], ["Ga", 0.9406, 0.8133, 0.8698], ["Ga", 0.3647, 0.7836, 0.8152], ["O", 0.8379, 0.8288, 0.7218], ["O", 0.837, 0.1701, 0.96], ["O", 0.9937, 0.5336, 0.8483], ["Sc", 0.9845, 0.6678, 0.8145], ["O", 0.5112, 0.5069, 0.963], ["O", 0.1956, 0.727, 0.7921], ["Sc", 0.3404, 0.3398, 0.9448], ["Sc", 0.6633, 0.6338, 0.9279], ["O", 0.1744, 0.851, 0.9614], ["O", 0.9967, 0.1635, 0.7253], ["Sc", 0.3559, 0.5273, 0.8776], ["O", 0.4976, 0.669, 0.7268], ["O", 0.3355, 0.0403, 0.7817], ["O", 0.3408, 0.3323, 0.9005], ["Sc", 0.2428, 0.9942, 0.8239], ["Sc", 0.8167, 0.9993, 0.7011], ["Ga", 0.1479, 0.6011, 0.7537], ["Sc", 0.3273, 0.4921, 0.7017], ["O", 0.8389, 0.828, 0.9068], ["O", 0.6599, 0.49, 0.7254], ["O", 0.3374, 0.178, 0.6722], ["O", 0.7959, 0.4878, 0.791], ["O", 0.6463, 0.9909, 0.7259], ["O", 0.8358, 0.6737, 0.672], ["Sc", 0.0297, 0.3847, 0.9296], ["O", 0.8282, 0.3251, 0.7344], ["O", 0.2005, 0.3474, 0.8511], ["O", 0.159, 0.8307, 0.6715], ["O", 0.163, 0.3279, 0.6733], ["O", 0.6667, 0.8293, 0.673], ["O", 0.3366, 0.1667, 0.9627], ["Sc", 0.9796, 0.3444, 0.6999], ["O", 0.5272, 0.8384, 0.7909], ["O", 0.3465, 0.6616, 0.6731], ["O", 0.1329, 0.9711, 0.7305], ["Ga", 0.8069, 0.4837, 0.746], ["O", 0.6598, 0.3278, 0.9629], ["Sc", 0.3765, 0.2228, 0.7604], ["O", 0.7189, 0.7213, 0.781], ["Ga", 0.8943, 0.1022, 0.8554], ["O", 0.4048, 0.9499, 0.8368], ["O", 0.1993, 0.223, 0.7836], ["O", 0.8451, 0.3413, 0.9067], ["Ga", 0.652, 0.1535, 0.7405], ["O", 0.2834, 0.7903, 0.7354], ["Ga", 0.2054, 0.8835, 0.7594], ["Sc", 0.6712, 0.657, 0.7003], ["O", 0.0865, 0.4479, 0.784], ["O", 0.6518, 0.4749, 0.9013], ["Ga", 0.6965, 0.0137, 0.8024], ["O", 0.8284, 0.6735, 0.9614], ["O", 0.1611, 0.9996, 0.9084], ["O", 0.6561, 0.3091, 0.8504], ["O", 0.8501, 0.0292, 0.7799], ["Ga", 0.5122, 0.3136, 0.6977], ["Sc", 0.6409, 0.5604, 0.8132], ["Sc", 0.6795, 0.2021, 0.9337], ["O", 0.2973, 0.645, 0.8462], ["Ga", 0.504, 0.3235, 0.8759], ["O", 0.9928, 0.6398, 0.7396], ["Sc", 0.482, 0.8096, 0.9329], ["Sc", 0.1619, 0.154, 0.8805], ["O", 0.1614, 0.4759, 0.7258], ["Sc", 0.8252, 0.4806, 0.88], ["O", 0.8435, 0.1648, 0.6723], ["O", 0.0052, 0.4975, 0.9618], ["O", 0.5028, 0.1618, 0.9019], ["O", 0.3407, 0.6745, 0.9622]]}, "definitions": "The barrier for holes is the channel's valence edge less the insulator's, and that for electrons is the insulator's conduction edge less the channel's. By our own rule, the glass's valence edge passes over one filled level for every 20 anions, which in oxides usually puts it 0.2 to 0.7 eV under the highest, and with nitrogen can put it further. Its conduction edge passes over up to as many empty levels that are spread over fewer than ten atoms.", "run_times": ["r²SCAN and HSE06 on the channel's crystal (8 atoms): 8 s on 16 vCPUs (Intel Xeon).", "melt, quench and vibrations of the glass with PET-MAD, 6 runs (110 atoms): 2,546 to 2,725 s each on 4 vCPUs (Intel Xeon).", "r²SCAN relaxation of the glass in the DFT code, 6 runs (110 atoms): 106 to 721 s each on 16 vCPUs (AMD EPYC, Intel Xeon).", "levels of the glass in the DFT code, once with HSE06 and twice with dielectric-dependent PBE0, 6 runs (110 atoms): 258 to 551 s each on 16 vCPUs (AMD EPYC, Intel Xeon).", "melt and quench of the insulator on the channel with PET-MAD, 10 runs (280 atoms): 1,276 to 1,896 s each on 16 vCPUs (AMD EPYC).", "r²SCAN relaxation of the stack in the DFT code, 10 runs (376 atoms): 144 to 460 s each on 16 vCPUs (Intel Xeon)."]}